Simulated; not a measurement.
{"formula": "CrP5O15", "space_group": "Pc", "property": "band gap", "method": {"name": "HSE06, without phonons or spin–orbit coupling", "program": "dft", "known_error": "In our tests on 44 magnetic insulators of 3d metals, HSE06 missed the measured gap, mostly an edge of absorption, by 0.7 eV on average, and was usually too wide."}, "notes": ["Whether the gap is direct is judged in the zone of the magnetic cell, which is twice as large as the crystal's primitive cell and folds its bands.", "HSE06 can hold up moments and open a false gap in a compound that is really a metal, as many with one d electron or a mixed valence are.", "The remaining notes are on the crystal's structure and ground state.", "r²SCAN+U+rVV10 can choose the wrong magnetic order, or give one to a crystal that really has none."], "caution": "The crystal's structure or ground state is in some doubt; see the notes after the results.", "structure": {"cell": {"a": 5.046, "b": 9.142, "c": 12.81, "beta": 109.25}, "sites": [["Cr", "2a", 0.0098, -0.0069, 0.0012], ["P", "2a", 0.0051, 0.0263, 0.7508], ["P", "2a", 0.4496, 0.1805, 0.9236], ["P", "2a", 0.2761, 0.4693, 0.8269], ["P", "2a", 0.4249, 0.4851, 0.6268], ["P", "2a", 0.5748, 0.1943, 0.5823], ["O", "2a", 0.044, 0.0532, 0.1553], ["O", "2a", 0.1432, 0.4891, 0.0434], ["O", "2a", 0.2678, 0.1345, 0.8006], ["O", "2a", 0.3648, 0.3766, 0.3626], ["O", "2a", 0.2699, 0.1678, 0.5618], ["O", "2a", 0.3271, 0.1193, 1.0053], ["O", "2a", 0.4154, 0.3538, 0.919], ["O", "2a", 0.3963, 0.4114, 0.7351], ["O", "2a", 0.6153, 0.3673, 0.5945], ["O", "2a", 0.574, 0.3695, 0.1498], ["O", "2a", 0.7028, 0.1393, 0.5004], ["O", "2a", 0.7523, 0.1547, 0.9416], ["O", "2a", 0.9631, 0.5305, 0.2925], ["O", "2a", 0.7506, 0.1402, 0.7044], ["O", "2a", 0.9657, 0.059, 0.3438]], "relaxed_in": "r²SCAN+U+rVV10 (U = 1 eV on Cr)", "starting_structure": "a calculated one from the Materials Project"}, "values": {"band_gap_eV": 1.62, "gap_type": "indirect", "least_direct_gap_eV": 1.68, "sizes_of_the_largest_moments_within_atomic_spheres_μB": {"Cr": 2.44, "O": 0.44}}, "ground_state": {"method": "r²SCAN+U+rVV10", "program": "dft", "energy_above_hull_meV_per_atom": 121, "band_gap_eV": 0.17, "magnetic_order": "antiferromagnetic"}, "notes_on_the_results": {"notes": ["The remaining notes are on the crystal's structure and ground state.", "The crystal's relaxation moved far from the starting structure."]}, "run_times": {"this_property": ["HSE06 single point with band energies, 2 runs (84 atoms, 6 k-points, spin-polarised): 6.5 min (bands at 3 k-points) and 10 min (bands at 7 k-points) on 32 vCPUs (Intel Xeon)."]}}